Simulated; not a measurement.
{"formula": "Sr2PtIrN2", "space_group": "Pmmm", "property": "relaxed structure and formation energy", "method": {"name": "r²SCAN", "program": "our DFT code", "known_error": "On compounds other than oxides and halides in our tests, it missed measured formation enthalpies by 0.06 eV per atom and volumes by 1.6% on average. Its competing phases and elements may have used one too. Put on one zero, their energies agreed within 0.13 meV per atom in nine of ten, but about one magnetic run in fifty ended in another state."}, "notes": ["A learned potential took the relaxation's first steps, and DFT finished it. No distortion of lower symmetry was looked for, except any that an order of spins or orbitals brings, so the crystal may be unstable against one.", "The values with spin–orbit coupling rest on a further run, with no atom moved. All the others leave it out. In our tests on six compounds, our DFT code and VASP differed by 0.01 eV per atom on average in the coupling's effect on the formation energy.", "The hull is built from a list of measured and predicted phases of these elements, in the same method. Most of those were relaxed by a learned potential and then loosely by DFT, which in a few left the potential's cell as it was.", "In our tests the cohesive energies of 22 transition metals missed by 0.4 eV per atom on average, and a compound carries its elements' errors in proportion.", "The states at the Fermi level are averaged over about 0.1 eV.", "A label such as N1 counts that element's sites, in the structure's order.", "The formation energy is relative to fcc Sr (ferromagnetic in r²SCAN, unlike the real metal; the moments lower that metal by about 8 meV per Sr atom), fcc Pt, fcc Ir and N₂ molecules.", "Our list of phases has no other structure of this formula, so none was compared."], "structure": {"cell": {"a": 3.757, "b": 3.818, "c": 7.815}, "sites": [["Sr", "2q", 0, 0, 0.2522], ["Pt", "1f", 0.5, 0.5, 0], ["Ir", "1h", 0.5, 0.5, 0.5], ["N", "1b", 0.5, 0, 0], ["N", "1g", 0, 0.5, 0.5]], "relaxed_in": "r²SCAN", "before_relaxation": {"source": "a calculated one from the Open Quantum Materials Database", "space_group": "Pmmm", "cell": {"a": 3.784, "b": 3.848, "c": 7.707}, "sites": [["Sr", "2q", 0, 0, 0.2518], ["Pt", "1f", 0.5, 0.5, 0], ["Ir", "1h", 0.5, 0.5, 0.5], ["N", "1b", 0.5, 0, 0], ["N", "1g", 0, 0.5, 0.5]]}}, "values": {"formation_energy_eV_per_atom": -0.778, "energy_above_hull_meV_per_atom": 0, "cohesive_energy_eV_per_atom": 5.11, "band_gap_eV": 0.0, "states_at_fermi_level_per_eV_per_atom": 0.28, "unenhanced_sommerfeld_coefficient_mJ_per_K2_per_mol_of_atoms": 0.67, "density_g_per_cm3": 8.75, "volume_Å3_per_atom": 18.68, "magnetic_order": "none", "formation_energy_with_spin_orbit_eV_per_atom": -0.764, "band_gap_with_spin_orbit_eV": 0.0, "states_at_fermi_level_with_spin_orbit_per_eV_per_atom": 0.29, "dimensions_of_bonding": 3, "is_polar": false, "nearest_neighbours_Å": {"Ir–N": 1.88, "Pt–N": 1.91, "Sr–N": 2.72}, "neighbours": {"Sr": "4 N at 2.72 Å, 4 Ir at 3.30 Å and 4 Pt at 3.33 Å", "Pt": "2 N at 1.91 Å (180° apart) and 8 Sr at 3.33 Å", "Ir": "2 N at 1.88 Å (180° apart) and 8 Sr at 3.30 Å", "N1": "2 Pt at 1.91 Å (180° apart) and 4 Sr at 2.72 Å [NPt₂Sr₄ octahedron]", "N2": "2 Ir at 1.88 Å (180° apart) and 4 Sr at 2.72 Å [NIr₂Sr₄ octahedron]"}, "shortest_distances_of_other_pairs_Å": {"Sr–Sr": 3.76, "Pt–Pt": 3.76, "Ir–Ir": 3.76, "Pt–Ir": 3.91}, "lowest_mixture_of_other_formulas": [{"formula": "SrIrN", "space_group": "P4_2/mmc", "share_of_atoms": 0.5, "formation_energy_eV_per_atom": -0.721, "structure_is_from": "OQMD"}, {"formula": "SrPtN", "space_group": "P4_2/mmc", "share_of_atoms": 0.5, "formation_energy_eV_per_atom": -0.824, "structure_is_from": "Alexandria"}], "energy_above_that_mixture_meV_per_atom": -5}, "notes_on_the_results": {"notes": ["Through its 4 N, Sr shares edges with 2 Sr, and corners with 8 Sr (Sr–N–Sr 87 to 180°). That count leaves out Pt and Ir.", "No lower state came from starting with parallel or opposed spins."]}, "run_times": {"relaxation_and_ground_state": ["The learned potential PET-MAD, first guess at the structure, which DFT may not use (6 atoms): 13 s on 4 vCPUs (AMD EPYC).", "Our DFT code, r²SCAN single point, 14 runs: from 10 s (6 atoms, 320 k-points, light settings) to 35 s (12 atoms, 150 k-points, spin-polarised, light settings) on 4 vCPUs (AMD EPYC), summing to 4.8 min.", "Our DFT code, r²SCAN relaxation (6 atoms, 360 k-points, 6 steps): 25 s on 4 vCPUs (AMD EPYC).", "Our DFT code, r²SCAN relaxation (6 atoms, 800 k-points, 5 steps): 13 s on 16 vCPUs (AMD EPYC).", "Our DFT code, r²SCAN single point with band energies (6 atoms, 384 k-points, bands at 304 k-points): 8 s on 16 vCPUs (AMD EPYC).", "Our DFT code, r²SCAN single point with density of states (6 atoms, 160 k-points, 1,280-point k-mesh for the density of states): 27 s on 4 vCPUs (AMD EPYC).", "Our DFT code, r²SCAN+SOC single point with density of states (6 atoms, 160 k-points, 1,280-point k-mesh for the density of states): 18 s on 16 vCPUs (AMD EPYC).", "Together these used 34 vCPU-minutes."]}}